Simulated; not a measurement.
{"property": "formation energy and charge levels of a defect in a 2D semiconductor or insulator", "host": "monolayer MoS₂ (2H) under 4% biaxial tension", "formula": "MoS2", "defect": "an adatom of Pt", "symbol": "Pt_ad", "series": ["Adatoms on monolayer MoS₂ under 4% biaxial tension, with what is put in changing", "Pt_ad in monolayer MoS₂, with the biaxial strain changing"], "method": "Plane-wave PAW DFT in our DFT code, on a free-standing monolayer that repeats only in its plane, with no symmetry and no vibrations. r²SCAN+rVV10 made 105 rough relaxations in a cell of 48 sites at one k-point, from different sites, remade bonds, random moves and net spins, and from the lowest neutral shapes among 120 relaxations in a learned potential. The search had no starts from the learned potential PET-MAD. In 3,051 other cases its starts gave a neutral form over 0.1 eV (4% of a typical gap) below the other first starts' in 1.0%, and such a form of another defect in 2.4%. That test covered only neutral states. r²SCAN+rVV10 relaxed the lowest few at each charge in the main cell of 108 sites at Γ, and HSE06, which has no dispersion here, relaxed the lowest few of those, and each charge's shape at the next. r²SCAN+rVV10 also tried HSE06's lowest. rev-vdW-DF2 relaxed only r²SCAN+rVV10's lowest, or failing that HSE06's. Each of these three functionals has its own lattice, which is strained and held. Forces were brought under 0.025 eV/Å. The charges from −2 to +2 were tried. The screened hybrid is a single point on HSE06's structure. It is r²SCAN with a share of exact exchange that follows the sheet's calculated screening, from 5% at short range to 100% at long range. Spin–orbit coupling is only in the values that name it, which are single points with any moment along the normal. Each listed charge's lowest state in the main cell was tested by our DFT code's search for lower electronic states. A charged cell is corrected to a lone defect by our own form of the dielectric-slab correction (after Komsa and others, Phys. Rev. X 4, 031044), with r²SCAN+rVV10's static polarisabilities and the far atoms' potentials.", "lab_check_and_known_error": "This kind missed its lab check for levels, sites and ionisation energies, and passed it for the type of doping. The levels were measured by tunnelling in Mo and W dichalcogenides on substrates, while these sheets are free, and are themselves uncertain by 0.1 to 0.35 eV. With spin–orbit shifts added, HSE06's one-electron levels missed 21 measured depths by 0.30 eV on average (14% of the gap, against a mark of 10%), mostly by being shallower, and ordered 87% of clearly different pairs rightly. Its charge transition levels missed 12 by 0.29 eV (15%), the screened hybrid's by 0.27 (14%), and both ordered only 55% rightly. HSE06 had the measured type of doping in 24 of 26 cases, and the site, shape or spin in 10 of 14, some of them measured on thicker crystals, and two hosts' ionisation energies missed by 3% on average. Before doubtful measurements were set aside those were 25 of 29, 10 of 15 and, for three hosts, 6%. No formation energy was checked against a measurement. In r²SCAN+rVV10, and mostly in Mo and W dichalcogenides, a cell about twice as large moved formation energies and levels by 0.02 eV on average (under 1% of the mean energy or gap), though a shallow carrier's can move by 0.2. In that functional VASP repeated 49 formation energies to 0.02 eV on average (0.7% of their mean size), and 99 levels to under 0.01 eV (0.3% of the gap). In 59 cases from across this kind, a search with three times the starts found an HSE06 state that was over 0.1 eV lower (4% of a typical gap) at 10 of 195 charges, by up to 0.85 eV, though at none in a Mo or W dichalcogenide.", "definitions": "A defect counts as named while its guests stay near their sites and no other atom leaves its own by most of a bond. Other defects of the same atoms, such as swaps, weren't searched in full. Charge transition levels are thermodynamic, between the lowest shapes and spins found at each charge, and include the weakly screened energy of charging a sheet in vacuum. Of the band gaps, only the screened hybrid's and G₀W₀'s have that energy too, so a level just beyond another method's edge (a negative depth) can be inside a free sheet's gap. The screened hybrid's depths can be a few tenths of an eV too large, as its gap is mostly wider than G₀W₀'s and lacks spin–orbit coupling. A substrate or a dielectric would narrow the gap, and make donors and acceptors shallower. A carrier spreads over the cell if its mean weight on the outer half of the atoms is over 60% of that on all. A charge that is only such a carrier isn't counted, and a method that doesn't hold a charge has no value for its levels. A defect that is positive at mid-gap acts as a donor, and one that is negative as an acceptor, while a neutral one may still be a deep trap. There two charges are given where a level lies within 0.1 eV, and a neutral defect's spread carrier counts as given up. The screening length is 2π times the in-plane polarisability. One-electron levels are Kohn–Sham eigenvalues above that method's valence band, aligned by the far atoms with no charge correction. They're among the ten bands on either side of the last filled one, less those that spread over the cell. Without spin or spin–orbit coupling each holds two electrons. HSE06's solid reservoirs have r²SCAN+rVV10's cells, which are scaled to its own minimum unless they hold layers, chains or molecules. In a limit that is rich in one of the host's elements, the monolayer sets the other's, and no further compound is considered. A method in which the monolayer is unstable against its elements has no such limits. Heights count from the bent sheet, and nearest atoms are in Å from the defect's middle, with z along the normal. Moments are Hirshfeld's. A small v is a vacancy.", "notes": ["HSE06 suits metals poorly, so its formation energies that rest on metallic Pt are less sure, though the levels don't rest on that. In HSE06, r²SCAN+rVV10 and rev-vdW-DF2 that metal has a cohesion of about 4.9, 6.1 and 5.9 eV an atom.", "In HSE06 the level to the charge +2 lies well inside the valence band, and isn't listed.", "In r²SCAN+rVV10 the level to the charge -1 lies well inside the conduction band, and isn't listed.", "At the charge -2, r²SCAN+rVV10 didn't hold a further electron at the defect.", "In the screened hybrid the charge +1 is stable over less than 0.15 eV, which is within the method's error."], "host_values": {"lattice_constants_Å": {"HSE06": [3.276], "r²SCAN+rVV10": [3.299], "rev-vdW-DF2": [3.297]}, "bonds_in_HSE06_Å": {"Mo–S": [2.42]}, "band_gap_eV": {"HSE06": 1.29, "screened hybrid": 1.76, "r²SCAN+rVV10": 0.88, "rev-vdW-DF2": 0.9, "r²SCAN+rVV10 with spin–orbit coupling": 0.88}, "valence_band_from_the_vacuum_eV": {"HSE06": -6.16, "screened hybrid": -6.36, "r²SCAN+rVV10": -5.9, "rev-vdW-DF2": -5.94, "r²SCAN+rVV10 with spin–orbit coupling": -5.9}, "static_screening_length_in_r²SCAN+rVV10_Å": 46.4, "formation_energy_eV_per_formula_unit": {"HSE06": -2.77, "r²SCAN+rVV10": -2.63, "rev-vdW-DF2": -2.54}}, "formation_energy_when_neutral_eV": {"from fcc Pt": {"HSE06": 2.32, "r²SCAN+rVV10": 2.71, "rev-vdW-DF2": 2.53}}, "energy_released_as_the_free_neutral_atom_joins_the_sheet_eV": {"HSE06": 2.53, "r²SCAN+rVV10": 3.4, "rev-vdW-DF2": 3.37}, "charge_with_the_Fermi_level_at_mid_gap": {"HSE06": "0", "screened hybrid": "0", "r²SCAN+rVV10": "0", "rev-vdW-DF2": "0"}, "charges_stable_within_the_gap": {"HSE06": [0], "screened hybrid": [1, 0]}, "charge_transition_levels": [{"transition": "(+1/0)", "from_the_vacuum_eV": {"HSE06": -6.27, "screened hybrid": -6.25, "r²SCAN+rVV10": -6.14, "rev-vdW-DF2": -6.19, "r²SCAN+rVV10 with spin–orbit coupling": -6.12}, "above_the_valence_band_eV": {"HSE06": -0.12, "screened hybrid": 0.11, "r²SCAN+rVV10": -0.23, "rev-vdW-DF2": -0.25, "r²SCAN+rVV10 with spin–orbit coupling": -0.23}, "below_the_conduction_band_eV": {"HSE06": 1.4, "screened hybrid": 1.65, "r²SCAN+rVV10": 1.11, "rev-vdW-DF2": 1.16, "r²SCAN+rVV10 with spin–orbit coupling": 1.1}}], "agreement_of_the_methods": "HSE06, r²SCAN+rVV10 and rev-vdW-DF2 agree on the sign of the formation energy from the elements, and span 0.39 eV, or 14% of the largest. HSE06, screened hybrid, r²SCAN+rVV10 and rev-vdW-DF2 agree on its charge at mid-gap. From the vacuum, the 4 functionals' (+1/0) levels span 0.13 eV, or 10% of HSE06's gap.", "states": [{"charge": 1, "method": "HSE06", "net_spin_μB": 1, "structure": "One Pt lies 1.19 Å beyond the sheet's outer plane of atoms, in line with a site of Mo along the normal, with 3 S at 2.33 Å and 1 Mo at 2.66 Å.", "largest_moments_μB": ["Pt 0.18", "Mo 0.09", "Mo 0.09", "Mo 0.09", "Mo 0.09", "Mo 0.09", "Mo 0.09"], "Bader_charges_e": ["Pt +0.12"], "one_electron_levels_in_the_gap_eV": {"HSE06": ["0.36: down, empty, 50% on Mo, 35% on S, 14% on Pt"], "r²SCAN+rVV10 with spin–orbit coupling": ["0.11: empty"]}, "charge_correction_eV": 0.76, "nearest_atoms": ["Pt 0.00 0.00 2.75", "S 1.74 -1.01 1.58", "S 0.00 2.01 1.59", "S -1.75 -1.00 1.58", "Mo 0.00 0.00 0.10"]}, {"charge": 0, "method": "HSE06", "net_spin_μB": 0, "structure": "One Pt lies 1.18 Å beyond the sheet's outer plane of atoms, in line with a site of Mo along the normal, with 3 S at 2.31 Å and 1 Mo at 2.66 Å.", "Bader_charges_e": ["Pt +0.05"], "one_electron_levels_in_the_gap_eV": {"HSE06": ["0.10: filled, 55% on Mo, 36% on S, 9% on Pt"], "r²SCAN+rVV10 with spin–orbit coupling": ["0.09 (×2): filled"]}, "nearest_atoms": ["Pt 0.00 0.00 2.74", "S 0.00 2.02 1.61", "S -1.75 -1.01 1.61", "S 1.75 -1.01 1.61", "Mo 0.00 0.00 0.08"]}], "lowest_neutral_shapes_of_the_search": [{"method": "r²SCAN+rVV10, roughly, in the small cell", "above_the_lowest_eV": 0.0, "net_spin_μB": 0, "structure": "One Pt lies 1.15 Å beyond the sheet's outer plane of atoms, in line with a site of Mo along the normal, with 3 S at 2.30 Å and 1 Mo at 2.66 Å."}, {"method": "r²SCAN+rVV10, roughly, in the small cell", "above_the_lowest_eV": 0.45, "net_spin_μB": 0, "structure": "One Pt lies 0.66 Å beyond the sheet's outer plane of atoms, in a hollow, with 3 S at 2.23 Å and 3 Mo at 2.89 Å."}, {"method": "r²SCAN+rVV10, roughly, in the small cell", "above_the_lowest_eV": 0.65, "net_spin_μB": 0, "structure": "One Pt lies 2.01 Å beyond the sheet's outer plane of atoms, in line with a site of S along the normal, with 1 S at 2.05 Å."}], "run_times": ["r²SCAN+rVV10 single point in our DFT code (48 atoms): 20 s on 4 vCPUs (AMD EPYC).", "r²SCAN+rVV10 rough relaxations of the search, up to eight in turn, in our DFT code, 21 runs (49 atoms): 47 to 1,421 s each on 4 vCPUs (AMD EPYC 9755).", "relaxations with a learned potential, and not DFT (49 atoms): 5 s on one shared H100.", "r²SCAN+rVV10 single point in our DFT code, 4 runs (108 to 109 atoms): 31 to 177 s each on 16 vCPUs (AMD EPYC, AMD EPYC 9755).", "r²SCAN+rVV10 relaxation in our DFT code, 10 runs (109 atoms): 126 to 460 s each on 16 vCPUs (AMD EPYC 9755, Intel Xeon 6975P-C).", "HSE06 single point in our DFT code (108 atoms): 11 s on one H200.", "HSE06 relaxation in our DFT code, 3 runs (109 atoms): 13 to 22 s each on one H100.", "HSE06 search for a lower electronic state in our DFT code, 3 runs (109 atoms): 33 to 74 s each on one H100.", "screened hybrid single point in our DFT code (108 atoms): 25 s on one H200.", "screened hybrid single point with a search for a lower electronic state in our DFT code, 3 runs (109 atoms): 45 to 126 s each on one H100.", "rev-vdW-DF2 single point in our DFT code (108 atoms): 31 s on 16 vCPUs (AMD EPYC).", "rev-vdW-DF2 relaxation with a search for a lower electronic state in our DFT code, 3 runs (109 atoms): 83 to 203 s each on 16 vCPUs (AMD EPYC 9755, Intel Xeon 6975P-C).", "r²SCAN+rVV10 search for a lower electronic state in our DFT code, 2 runs (109 atoms): 492 to 728 s each on 16 vCPUs (AMD EPYC 9755, Intel Xeon 6975P-C).", "r²SCAN+rVV10 spin–orbit single point in our DFT code (108 atoms): 10 s on one H200.", "r²SCAN+rVV10 spin–orbit single point with a search for a lower electronic state in our DFT code, 2 runs (109 atoms): 22 to 42 s each on one H100."]}